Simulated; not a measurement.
{"material": "amorphous Hf₀.₈Al₀.₂O₁.₃₈N₀.₃₅ on monolayer WSe₂", "family": "amorphous insulators on monolayer channels", "design": {"channel": "WSe2", "host": "Hf", "guest": "Al", "share": 0.2, "nitrogen": 0.2}, "what": "one cell of amorphous Hf₀.₈Al₀.₂O₁.₃₈N₀.₃₅", "formula": "Al8Hf32N14O55", "method": "Quenched from the melt with the learned potential PET-MAD, which also gave the vibrations, and relaxed with its cell in r²SCAN (our DFT code). The gap with vibrations is from one snapshot, so its difference from the gap at rest is noisy. A gap is at Γ. It passes over one filled level for every 20 anions, and up to as many empty ones that are spread over fewer than ten atoms. The optical permittivity is from r²SCAN in VASP.", "check_against_measurements": {"summary": "This method failed its check, against 20 barriers for holes by photoemission on MoS₂ and WS₂ of one or more layers. A change of insulator was 1.31 eV off (root mean square), where 0.5 was allowed and predicting no change gives 1.28. The values were 1.0 eV off, and the worst, one each of TiO₂ and ZnO, 2.5 eV. Three changes of channel on silica were 0.95 eV off, against 0.57. Six conduction edges by internal photoemission were from 0.4 eV too low to 1.4 eV too high. These figures are from before hydrogen was tethered to the anions in the melt. The channel's gap, which the barrier for electrons subtracts, is unchecked, as are the density, the permittivity and the bonds.", "properties": {}}, "caveats": ["By our own rule, a cell is partly crystallised if its cations' strongest Bragg peak is over half a perfect crystal's. Glassy ones have 0.15 to 0.4 of it, and some lie between.", "The hybrid's gaps of these glasses can miss those of real films by about 2 eV either way. Silica's is 9.9 eV against a measured 8.9 (Afanas'ev and Stesmans, 2000)."], "quench_ps": 13.8, "partly_crystallised": false, "density_g_cm3": 8.352, "optical_permittivity_zz": 4.446, "gap_ev": {"r2scan": 3.911, "hse06": 4.807, "dielectric_dependent_pbe0": 5.346, "dielectric_dependent_pbe0_with_vibrations": 5.057}, "cations": {"Al": {"anions_around": 4.5, "median_bond_angstrom": 1.818}, "Hf": {"anions_around": 6.156, "median_bond_angstrom": 2.122}}, "largest_force_left_ev_angstrom": 0.026, "structure_from_learned_potential": {"lattice_angstrom": [[11.201, 0.0, 0.0], [0.0, 11.201, 0.0], [0.0, 0.0, 11.201]], "sites_fractional": [["Hf", 0.5857, 0.9977, 0.2007], ["Al", 0.3099, 0.0542, 0.0917], ["Hf", 0.9475, 0.6333, 0.8677], ["O", 0.2947, 0.5822, 0.535], ["Hf", 0.4901, 0.7602, 0.8266], ["O", 0.1379, 0.1628, 0.5681], ["Hf", 0.7849, 0.1459, 0.6477], ["O", 0.1473, 0.8391, 0.5728], ["O", 0.3031, 0.113, 0.9505], ["N", 0.7764, 0.5853, 0.8923], ["O", 0.3875, 0.6403, 0.7361], ["Hf", 0.5901, 0.2895, 0.921], ["O", 0.688, 0.904, 0.3253], ["N", 0.2426, 0.6701, 0.0881], ["O", 0.4137, 0.9635, 0.6435], ["O", 0.6069, 0.4097, 0.7998], ["Hf", 0.0566, 0.3739, 0.9484], ["O", 0.2772, 0.1398, 0.723], ["Al", 0.5287, 0.3232, 0.5356], ["Hf", 0.6916, 0.0083, 0.9111], ["Al", 0.0837, 0.7995, 0.7042], ["Hf", 0.31, 0.2776, 0.8599], ["N", 0.1934, 0.9311, 0.1019], ["O", 0.4767, 0.1857, 0.8232], ["O", 0.2444, 0.3302, 0.445], ["N", 0.9784, 0.5166, 0.0436], ["O", 0.7356, 0.7013, 0.4545], ["Hf", 0.8562, 0.5629, 0.4238], ["Hf", 0.0937, 0.1015, 0.7361], ["O", 0.4191, 0.2034, 0.5293], ["N", 0.9818, 0.407, 0.4317], ["Hf", 0.7678, 0.8162, 0.6156], ["N", 0.0943, 0.9308, 0.8133], ["O", 0.7544, 0.9189, 0.7661], ["Hf", 0.0518, 0.6525, 0.1553], ["O", 0.6039, 0.5408, 0.1403], ["Hf", 0.8449, 0.997, 0.3631], ["O", 0.7088, 0.1284, 0.2629], ["Hf", 0.0108, 0.2309, 0.4632], ["O", 0.6859, 0.9982, 0.5646], ["Hf", 0.2414, 0.5338, 0.7327], ["Hf", 0.3881, 0.0211, 0.8076], ["O", 0.379, 0.4139, 0.2332], ["O", 0.1626, 0.3643, 0.1054], ["O", 0.7298, 0.348, 0.0277], ["N", 0.616, 0.7029, 0.6882], ["Hf", 0.0987, 0.0645, 0.2161], ["Hf", 0.3233, 0.807, 0.1845], ["O", 0.9787, 0.7978, 0.241], ["O", 0.9309, 0.2696, 0.6461], ["O", 0.72, 0.1675, 0.8189], ["O", 0.5157, 0.6215, 0.3832], ["Hf", 0.0071, 0.3886, 0.2202], ["O", 0.8925, 0.8736, 0.485], ["O", 0.6348, 0.1343, 0.0425], ["O", 0.978, 0.4588, 0.8074], ["O", 0.9662, 0.2545, 0.058], ["O", 0.4263, 0.354, 0.9886], ["O", 0.5414, 0.9351, 0.8549], ["N", 0.9194, 0.7665, 0.7249], ["O", 0.139, 0.6796, 0.7958], ["O", 0.714, 0.4598, 0.3768], ["Hf", 0.1694, 0.825, 0.9505], ["O", 0.5135, 0.8185, 0.4804], ["O", 0.5175, 0.6995, 0.9811], ["Hf", 0.7255, 0.2747, 0.3807], ["Hf", 0.3656, 0.2459, 0.3318], ["Hf", 0.073, 0.822, 0.4187], ["N", 0.2282, 0.4506, 0.8994], ["O", 0.9029, 0.5486, 0.2478], ["O", 0.0489, 0.0023, 0.3719], ["O", 0.5242, 0.7829, 0.2216], ["O", 0.116, 0.2329, 0.8509], ["O", 0.8703, 0.9763, 0.9502], ["Al", 0.6098, 0.7615, 0.3651], ["Hf", 0.5445, 0.4764, 0.2919], ["Hf", 0.7883, 0.5304, 0.0715], ["Hf", 0.6966, 0.5426, 0.7358], ["O", 0.3124, 0.3617, 0.6937], ["N", 0.9998, 0.7591, 0.9987], ["O", 0.5319, 0.4742, 0.5784], ["O", 0.4777, 0.0572, 0.343], ["N", 0.2667, 0.1428, 0.2195], ["N", 0.8494, 0.1502, 0.4574], ["O", 0.137, 0.521, 0.2647], ["O", 0.9273, 0.0434, 0.6976], ["O", 0.2287, 0.7964, 0.3274], ["Hf", 0.8683, 0.8524, 0.097], ["Al", 0.6076, 0.7065, 0.1064], ["Al", 0.916, 0.9202, 0.8067], ["Hf", 0.1535, 0.5062, 0.4468], ["N", 0.7681, 0.705, 0.1189], ["O", 0.0477, 0.2243, 0.2873], ["O", 0.1056, 0.4769, 0.6228], ["O", 0.0263, 0.6467, 0.4475], ["N", 0.5428, 0.3057, 0.3639], ["O", 0.6856, 0.9146, 0.0716], ["Hf", 0.4686, 0.637, 0.5622], ["Al", 0.2774, 0.2436, 0.5905], ["O", 0.4301, 0.9593, 0.1167], ["O", 0.6704, 0.2638, 0.5656], ["Al", 0.9588, 0.424, 0.6532], ["Hf", 0.8039, 0.2006, 0.1101], ["Hf", 0.5146, 0.9936, 0.5078], ["Hf", 0.295, 0.4751, 0.0756], ["O", 0.8326, 0.5138, 0.6135], ["O", 0.3318, 0.8525, 0.8661], ["O", 0.9041, 0.029, 0.185], ["O", 0.8307, 0.3207, 0.2358]]}, "structure_after_r2scan": {"lattice_angstrom": [[11.27, -0.234, 0.08], [-0.234, 10.998, 0.11], [0.08, 0.11, 11.241]], "sites_fractional": [["Hf", 0.5854, 0.9885, 0.195], ["Al", 0.313, 0.0662, 0.087], ["Hf", 0.9573, 0.6287, 0.9064], ["O", 0.2955, 0.5909, 0.5371], ["Hf", 0.4837, 0.7539, 0.8294], ["O", 0.1342, 0.1725, 0.576], ["Hf", 0.7848, 0.135, 0.6428], ["O", 0.1425, 0.8445, 0.5818], ["O", 0.2911, 0.1126, 0.9406], ["N", 0.7807, 0.6072, 0.9373], ["O", 0.3848, 0.6417, 0.7326], ["Hf", 0.6018, 0.3072, 0.9437], ["O", 0.7056, 0.8816, 0.2929], ["N", 0.2453, 0.6871, 0.0814], ["O", 0.4377, 0.9688, 0.6473], ["O", 0.6202, 0.4262, 0.8163], ["Hf", 0.0574, 0.3672, 0.9575], ["O", 0.2917, 0.143, 0.7173], ["Al", 0.5257, 0.3113, 0.5176], ["Hf", 0.6933, 0.0133, 0.8996], ["Al", 0.072, 0.7958, 0.712], ["Hf", 0.3159, 0.286, 0.8578], ["N", 0.1933, 0.942, 0.1055], ["O", 0.4853, 0.1943, 0.8474], ["O", 0.2322, 0.3509, 0.4464], ["N", 0.9854, 0.5137, 0.0573], ["O", 0.7366, 0.6975, 0.4598], ["Hf", 0.8547, 0.5615, 0.429], ["Hf", 0.1111, 0.0974, 0.7442], ["O", 0.3979, 0.212, 0.5063], ["N", 0.9797, 0.4179, 0.4264], ["Hf", 0.7661, 0.8105, 0.6111], ["N", 0.0861, 0.9263, 0.8192], ["O", 0.7575, 0.9479, 0.7402], ["Hf", 0.0579, 0.6768, 0.1839], ["O", 0.6217, 0.4095, 0.1044], ["Hf", 0.8444, 0.9906, 0.3645], ["O", 0.7128, 0.1209, 0.259], ["Hf", 0.008, 0.243, 0.4736], ["O", 0.7019, 0.9789, 0.5288], ["Hf", 0.2332, 0.5398, 0.7322], ["Hf", 0.4012, 0.0292, 0.8083], ["O", 0.3842, 0.437, 0.2226], ["O", 0.166, 0.3781, 0.1099], ["O", 0.7891, 0.3253, 0.9893], ["N", 0.62, 0.701, 0.7022], ["Hf", 0.0955, 0.095, 0.1992], ["Hf", 0.3184, 0.8184, 0.1849], ["O", 0.9505, 0.8052, 0.2541], ["O", 0.9101, 0.2827, 0.6373], ["O", 0.7156, 0.1698, 0.8068], ["O", 0.5161, 0.6039, 0.379], ["Hf", 0.016, 0.4034, 0.2297], ["O", 0.9006, 0.8759, 0.4918], ["O", 0.652, 0.1203, 0.0432], ["O", 0.9648, 0.4569, 0.8239], ["O", 0.9997, 0.2172, 0.0735], ["O", 0.421, 0.3704, 0.9827], ["O", 0.5457, 0.9296, 0.8552], ["N", 0.9061, 0.7661, 0.7342], ["O", 0.1291, 0.6794, 0.8061], ["O", 0.7196, 0.4499, 0.3764], ["Hf", 0.1712, 0.8352, 0.9564], ["O", 0.5284, 0.7996, 0.4743], ["O", 0.5041, 0.6751, 0.9824], ["Hf", 0.7227, 0.2653, 0.3721], ["Hf", 0.3511, 0.2783, 0.3234], ["Hf", 0.0683, 0.8379, 0.4283], ["N", 0.2217, 0.455, 0.8986], ["O", 0.9053, 0.5647, 0.2494], ["O", 0.0438, 0.0085, 0.3536], ["O", 0.5045, 0.7933, 0.2151], ["O", 0.1184, 0.2375, 0.848], ["O", 0.862, 0.969, 0.946], ["Al", 0.6229, 0.7332, 0.3419], ["Hf", 0.5614, 0.4743, 0.2655], ["Hf", 0.785, 0.5085, 0.0985], ["Hf", 0.7194, 0.5641, 0.7688], ["O", 0.303, 0.3708, 0.6934], ["N", 0.9987, 0.7675, 0.0254], ["O", 0.5213, 0.4551, 0.5763], ["O", 0.4872, 0.0228, 0.3359], ["N", 0.2727, 0.1587, 0.2119], ["N", 0.852, 0.1526, 0.4496], ["O", 0.1431, 0.5352, 0.2723], ["O", 0.9418, 0.0609, 0.7005], ["O", 0.1942, 0.7805, 0.3083], ["Hf", 0.861, 0.8579, 0.1052], ["Al", 0.5943, 0.729, 0.0966], ["Al", 0.9133, 0.9269, 0.7996], ["Hf", 0.1504, 0.5232, 0.4527], ["N", 0.679, 0.6335, 0.1947], ["O", 0.0584, 0.2388, 0.2992], ["O", 0.0932, 0.4872, 0.6278], ["O", 0.0211, 0.6578, 0.4481], ["N", 0.5383, 0.3035, 0.3473], ["O", 0.6781, 0.8693, 0.0572], ["Hf", 0.4762, 0.6217, 0.5583], ["Al", 0.2732, 0.2558, 0.5858], ["O", 0.4332, 0.9738, 0.1002], ["O", 0.6518, 0.2277, 0.5486], ["Al", 0.9482, 0.4325, 0.6707], ["Hf", 0.8204, 0.1937, 0.1065], ["Hf", 0.5262, 0.9728, 0.4994], ["Hf", 0.2992, 0.4917, 0.0638], ["O", 0.8309, 0.5254, 0.6252], ["O", 0.3316, 0.8574, 0.8647], ["O", 0.8987, 0.0239, 0.1748], ["O", 0.836, 0.3291, 0.2204]]}, "run_times": ["r²SCAN and HSE06 on the channel in our DFT code, 2 runs (3 to 12 atoms): 24 to 45 s each on 16 vCPUs (AMD EPYC, Intel Xeon).", "melt, quench and vibrations of the glass with PET-MAD, 6 runs (109 atoms): 2,021 to 3,197 s each on 4 vCPUs (AMD EPYC).", "r²SCAN relaxation of the glass in our DFT code, 6 runs (109 atoms): 165 to 440 s each on 16 vCPUs (AMD EPYC).", "levels of the glass in our DFT code, once with HSE06 and twice with dielectric-dependent PBE0, 6 runs (109 atoms): 573 to 859 s each on 16 vCPUs (AMD EPYC, Intel Xeon).", "melt and quench of the film with PET-MAD, 16 runs (137 atoms): 1,731 to 6,063 s each on 4 vCPUs (AMD EPYC).", "relaxation of the sheet on the film with PET-MAD and D3, 16 runs (173 atoms): 442 to 648 s each on 4 vCPUs (AMD EPYC).", "r²SCAN+rVV10 relaxation of the stack in our DFT code, 16 runs (173 atoms): 139 to 261 s each on 16 vCPUs (AMD EPYC, Intel Xeon)."]}